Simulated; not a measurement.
{"formula": "MgSb2O4", "space_group": "P4_2/mbc", "property": "point defect", "of": {"defect": "Sn on Sb's site"}, "method": {"name": "r²SCAN supercell at one k-point, searched from several starting structures in PBEsol, relaxed in VASP, given its energies by single points in our DFT code, corrected for its size, and set against HSE06's band edges", "program": "VASP 6.6.1 for the supercells' structures, with our DFT code for their energies, our DFT code for the band edges and the permittivity, and pydefect 0.10.1 for the correction", "known_error": "Twenty donors' levels were 0.15 eV from measured ones on average, but the seven deeper than 0.1 eV were 0.4 off and the worst 1.4, and localised holes were up to 0.8 eV too deep; formation energies were 0.5 eV off for Schottky and Frenkel pairs, nearly all in halides, and a like calculation of neutral oxygen vacancies was 0.8 eV off. All those tests but the oxygen vacancies' had VASP's energies for the supercells, and not our DFT code's. The cells weren't relaxed again in our DFT code, which would usually change the energies only slightly."}, "notes": ["Charges from +1 to −1 were calculated, in a supercell of 56 atoms whose images lie 10.4 Å apart. There, at one mean-value k-point, away from Γ, VASP relaxed seven defect structures with PBEsol, and then, with r²SCAN, the best at each charge that the defect held. A relaxation stops, often at its first step in the second functional, once it is predicted to gain under 4 meV more in the first or 8 meV in the second, and that gain is counted. One that runs out of steps may have up to 50 meV left. The size correction (after Kumagai and Oba) uses a static permittivity of 8.3 to 10.5 by axis.", "The remaining notes are on the crystal's structure and ground state.", "The gap in r²SCAN is typically 20 to 30% too narrow, by our tests."], "caution": "Some of these results are doubtful; see the notes after them.", "structure": {"cell": {"a": 8.506, "c": 5.957}, "sites": [["Mg", "4d", 0, 0.5, 0.25], ["Sb", "8h", 0.1651, 0.1751, 0], ["O", "8g", 0.1773, 0.6773, 0.25], ["O", "8h", 0.1341, 0.4002, 0]], "relaxed_in": "r²SCAN", "starting_structure": "a calculated one from the Materials Project"}, "values": {"host_band_gap_eV": 3.42, "stable_charges": [0, -1], "further_charges_may_be_stable": true, "transition_levels": [{"charges": "0/-1", "above_valence_band_eV": 1.6, "below_conduction_band_eV": 1.82, "kind": "hole localised at the defect"}], "formation_energy_with_fermi_level_at_valence_band_top_eV": {"0": 1.34, "-1": 2.94}, "formation_energy_with_fermi_level_in_mid_gap_eV": 1.22, "growth_for_these_energies": {"favours_the_defect": "most", "chemical_potentials_from_elements_at_0_K_eV": {"Sn": -0.68, "Sb": 0.0}, "in_equilibrium_with": ["elemental Sb", "solid SnO₂ from the Materials Project", "solid Mg₂SnO₄ from Alexandria"]}, "unpaired_electrons": {"0": 1, "-1": 0}}, "ground_state": {"method": "r²SCAN", "program": "our DFT code", "energy_above_hull_meV_per_atom": 0, "magnetic_order": "none"}, "notes_on_the_results": {"notes": ["Aligned by the mean electrostatic potential, HSE06's valence-band top lies 0.44 eV below r²SCAN's, and its conduction-band bottom 0.18 eV above r²SCAN's, whose gap is 2.81 eV with the supercell's settings. These values leave out spin–orbit coupling, which narrows the ground state's gap by 0.02 eV. Unless it is said below, a deep level stays put while those edges move, so its depth changes by that edge's shift.", "The formation energies and levels are from single points in our DFT code with r²SCAN, at the same k-point, on the structures that VASP relaxed: the perfect cell's and the defect's at charges of +1, 0 and −1, and also as the trapped hole distorts it. The elements' energies are our DFT code's too, as the chemical potentials are. The structures, the spins, the orbitals that decide which states count and the relaxation that follows a capture are VASP's. So are r²SCAN's own gap and band edges above.", "At the level (0/−1) the hole is localised on a single Sn (one with 3 O neighbours). Its energy is taken from the orbital that it empties, in the distorted cell with that orbital filled, since r²SCAN would spread it out, and moves with the valence-band top from r²SCAN to HSE06. In our tests holes that spread this far over their neighbours came out 0.2 to 0.3 eV too deep in a cell of the usual size. It isn't known whether the defect can turn positive, since no starting structure put a second hole into the first one's distortion.", "At a charge of −1, it has 3 O at 2.05 to 2.11 Å, where Sb had 3 O at 1.93 to 2.00 Å. At a charge of 0 the defect has the localised hole. 44% of its orbital is on one Sn, with 31% in all on three O nearby. The Sn's 3 bonds to O, of 2.05 to 2.11 Å, shorten by 0.08 Å. The Sn moves 0.21 Å relative to those neighbours.", "The following capture's numbers are only for information, and aren't settled, since the carrier is loosely trapped, and in GaN such a one's emission came out 0.8 eV too low. At a charge of 0 the defect can capture an electron from the conduction-band bottom, which frees 1.82 eV. The atoms then move, by 2.8 amu^½ Å in mass-weighted distance, and give 0.68 eV to phonons, so the emission peaks at 1.15 eV. Of that relaxation, 0.27 eV is the correction for the cell's size, mostly for the ions' polarisation beyond it. The motion and its forces are only those within the cell. By the forces that set off that motion, the phonons' mean energy is 54 meV, and so the Huang–Rhys factor is 13. That makes the band 0.45 eV wide at half its height in the cold, and 0.51 eV at 300 K. The two states' parabolas cross 0.49 eV up, which is the classical barrier to capture without light. Any error in HSE06's gap passes into these energies.", "At a charge of +1, r²SCAN's own state would be stable. It is left out, since this method can't put a further hole's energy on the same footing as the trapped first one's, so the defect may well turn positive.", "These further numbers aren't settled. A state at a charge of +1 isn't counted, since this method can't put a further, loosely held hole on the same footing as the trapped first one. If it is counted, then by r²SCAN's own states, at +1, 0 and −1, without the trapped one, (+1/0) lies 0.73 eV above the valence-band top.", "Whether the perfect crystal traps a hole as deeply isn't known.", "O₂ is taken as no richer than at 1000 K and 1 bar, and all else is at 0 K. With the Fermi level less than 0.49 eV below the conduction-band bottom its energy is below zero, so it would form until it had pushed the Fermi level back.", "Only the nearest neighbours are listed, so longer bonds may be left out. HSE06 often makes so wide a gap too narrow, by a few tenths of an eV or, in the widest, by over 2 eV, so levels may lie further from one edge or both than is given, and one just inside the true gap may be missed. The edges' error also passes into the formation energies of charged states, and of those with a shallow or localised carrier."]}, "run_times": {"this_property": ["Our DFT code, r²SCAN single point, 6 runs: from 15 s (28 atoms, 24 k-points) to 64 s (56 atoms, 1 k-point, spin-polarised) on 4 vCPUs (Intel Xeon), summing to 3.5 min.", "Our DFT code, HSE06 single point (28 atoms, 36 k-points): 1.9 min on 16 vCPUs (AMD EPYC).", "Our DFT code, r²SCAN single point with band energies, 2 runs (28 atoms, 54 k-points): 14 s (bands at 4 k-points) and 2.0 min (bands at 12 k-points) on 4 vCPUs (Intel Xeon).", "Our DFT code, r²SCAN DFPT Γ-point phonons, permittivity and Born charges with their ground state (28 atoms, 54 k-points, further k-points of its own for the field's response): 5.7 min on 4 vCPUs (AMD EPYC 9R45).", "pydefect, finite-size charge corrections, 14 runs: 2 to 3 s each on 4 vCPUs, summing to 32 s.", "Its runs, timed or not, include those on the perfect crystal, and any on an element, but not those behind its hull of competing phases."]}}